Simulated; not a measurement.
{"formula": "Pd2ZrIn", "space_group": "Fm-3m", "property": "phonon spectrum", "method": {"name": "harmonic phonons by finite displacements in r²SCAN", "program": "The DFT code for the forces and phonopy 4.13 for the interpolation, with our own scripts for the force constants and sums", "known_error": "In our tests on crystals that r²SCAN makes metals without moments, the entropy at 298 K was typically 2% from the measured one and at worst 13% too low (13 crystals), the highest optical frequency at Γ, without any longitudinal shift, typically 4% and at worst 14% (14), and the zone's boundary wasn't tested."}, "notes": ["The force constants are from frozen waves at 6 distinct wavevectors, on a superlattice that is at least 13 Å across.", "The electrons are smeared by 0.15 eV, which weakens any anomaly that comes from the Fermi surface.", "The sums over the modes are given whether or not the crystal survives to each temperature, and leave out anharmonicity, thermal expansion and the electrons' part.", "The k-points can move a metal's low modes far: in our tests a denser mesh raised one by half in one metal, and made a large imaginary one real in another.", "An instability that the Fermi surface causes between the calculated wavevectors could be missed, as could a weak one to a uniform strain.", "The Debye temperature is that of a Debye spectrum with the same mean frequency, and can lie far from the usual one, which rests on the sound waves.", "The dispersion's lines are in the reciprocal axes of the conventional cell, and run from Γ up to the wave that doubles the primitive cell. A point with * is interpolated, which is least sure for the lowest branches, and can make a real mode imaginary."], "values": {"has_imaginary_modes": false, "highest_frequency_cm-1": 187, "optical_frequencies_at_gamma_cm-1": [72, 72, 72, 146, 146, 146, 167, 167, 167], "frequencies_at_zone_boundary_cm-1": {"X": [47, 47, 78, 98, 98, 103, 113, 119, 119, 180, 180, 187], "L": [57, 57, 62, 62, 89, 92, 148, 151, 151, 159, 159, 177]}, "dispersion_cm-1": {"(ζ, 0, 0)": {"ζ = 0": [0, 0, 0, 72, 72, 72, 146, 146, 146, 167, 167, 167], "ζ = 1/4*": [30, 30, 50, 69, 69, 78, 145, 145, 146, 164, 168, 168], "ζ = 1/2": [55, 55, 66, 66, 84, 88, 135, 139, 139, 168, 173, 173], "ζ = 3/4*": [50, 50, 82, 85, 85, 106, 116, 128, 128, 178, 178, 181], "ζ = 1": [47, 47, 78, 98, 98, 103, 113, 119, 119, 180, 180, 187]}, "(ζ, ζ, 0)": {"ζ = 0": [0, 0, 0, 72, 72, 72, 146, 146, 146, 167, 167, 167], "ζ = 1/4*": [5, 44, 65, 70, 79, 80, 142, 145, 148, 162, 167, 169], "ζ = 1/2": [13, 61, 69, 81, 85, 108, 125, 143, 148, 164, 171, 177], "ζ = 3/4*": [35, 76, 82, 83, 89, 94, 109, 128, 144, 176, 179, 186], "ζ = 1": [47, 47, 78, 98, 98, 103, 113, 119, 119, 180, 180, 187]}, "(ζ, ζ, ζ)": {"ζ = 0": [0, 0, 0, 72, 72, 72, 146, 146, 146, 167, 167, 167], "ζ = 1/8*": [16, 16, 53, 70, 74, 74, 145, 146, 146, 166, 166, 168], "ζ = 1/4*": [32, 32, 67, 73, 73, 96, 140, 147, 147, 163, 163, 170], "ζ = 3/8*": [47, 47, 68, 68, 74, 107, 142, 149, 149, 160, 160, 174], "ζ = 1/2": [57, 57, 62, 62, 89, 92, 148, 151, 151, 159, 159, 177]}}, "density_of_states": {"bin_width_cm-1": 10, "percent_of_modes": [0, 1, 1, 2, 4, 6, 8, 7, 11, 5, 5, 3, 5, 6, 9, 2, 8, 11, 5]}, "mean_frequency_cm-1": 113, "mean_frequency_by_element_cm-1": {"Pd": 89, "Zr": 149, "In": 125}, "debye_temperature_of_the_mean_frequency_K": 217, "widest_gap_cm-1": 0, "zero_point_energy_meV_per_atom": 21.0, "vibrational_free_energy_meV_per_atom": {"50 K": 20, "100 K": 13, "200 K": -15, "298 K": -54, "600 K": -218, "1000 K": -497}, "vibrational_entropy_J_per_K_mol_atoms": {"50 K": 7.2, "100 K": 18.3, "200 K": 33.5, "298 K": 43.1, "600 K": 60.2, "1000 K": 72.9}, "isochoric_heat_capacity_J_per_K_mol_atoms": {"50 K": 11.9, "100 K": 19.7, "200 K": 23.4, "298 K": 24.2, "600 K": 24.8, "1000 K": 24.9}, "isochoric_specific_heat_at_298_K_J_per_g_K": 0.231, "mean_on_site_force_constant_N_per_m": {"Pd": 58, "Zr": 128, "In": 118}, "rms_displacement_along_one_axis_at_298_K_Å": {"Pd": 0.134, "Zr": 0.1, "In": 0.107}, "rms_displacement_along_one_axis_at_0_K_Å": {"Pd": 0.047, "Zr": 0.039, "In": 0.039}}, "measured": ["Measured: Debye temperature 236 K (Heusler, ceramic, calorimetric, specific heat)."], "structure": {"cell": {"a": 6.581}, "sites": [["Pd", "8c", 0.25, 0.25, 0.25], ["Zr", "4a", 0, 0, 0], ["In", "4b", 0.5, 0.5, 0.5]], "relaxed_in": "r²SCAN", "starting_structure": "a calculated one from the Materials Cloud three-dimensional crystals database, as copied in the data set Massive Atomic Diversity"}, "ground_state": {"method": "r²SCAN", "program": "dft", "energy_above_hull_meV_per_atom": 0, "magnetic_order": "none"}, "notes_on_the_results": {"notes": ["The zone's boundary is listed only where a wave doubles the cell. The softest mode there has 74% of its kinetic energy on Pd and 19% on In, and moves the atoms mostly across the wavevector. Pd moves furthest.", "The spectrum has no gap wider than 6 cm⁻¹."]}, "run_times": {"this_property": ["r²SCAN single point (4 atoms, 3,456 k-points): 11 s on 4 vCPUs (AMD EPYC).", "r²SCAN single point, 11 runs: from 30 s (4 atoms, 3,456 k-points) to 2.6 min (16 atoms, 864 k-points) on 16 vCPUs (AMD EPYC), summing to 15 min.", "phonopy, phonon spectrum and thermal properties from given force constants (4 atoms): 2 s on 4 vCPUs (AMD EPYC).", "phonopy, phonon density of states from given force constants (4 atoms): 3 s on 4 vCPUs (AMD EPYC).", "phonopy, phonon dispersion from given force constants (4 atoms): 1 s on 4 vCPUs (AMD EPYC).", "Together these used 4.1 vCPU-hours."]}}